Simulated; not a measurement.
{"formula": "TlPb2NpBr8", "space_group": "P2/m", "property": "electric field gradients and quadrupole couplings", "method": {"name": "r²SCAN+U (U = 1 eV on Np)", "program": "dft", "known_error": "In our tests on 74 crystals, none a known magnet or with a U, 83 quadrupole couplings lay typically 10% from the measured ones, but small ones can be far off, and in four salts with nearly degenerate d orbitals Fe's Mössbauer splittings were mostly 1.6 to 3 times too large."}, "notes": ["The gradients are for atoms at rest. Vzz is the tensor's principal value of largest size. A coupling is the size of eQVzz/h, for the isotope's tabulated quadrupole moment Q (Stone, IAEA, INDC(NDS)-0833, 2021). A site's number counts its element's sites in the structure's order.", "Spin–orbit coupling is left out, which can move the gradients at and beside Tl, Pb and Np. In our tests it moved some heavy elements' by next to nothing, and Bi's in Bi₂Se₃ by over half.", "We haven't compared a gradient at Tl and Pb with measurement, so the known error doesn't cover it.", "The gradients are those of the magnetic state, whose order, uneven filling of the orbitals or slight distortion can give a site a gradient or an asymmetry that the structure's symmetry forbids. Where it makes a site's atoms differ, the largest is given. An NQR line leaves out the hyperfine field of that order, which would split it.", "The remaining notes are on the crystal's structure and ground state.", "The ground state's moments on neptunium are the spins alone, without the orbital moments that spin–orbit coupling brings. The real moments on neptunium, and their order, may be quite different, or they may vanish.", "With spin–orbit coupling a gap in r²SCAN+U is usually too narrow, so it needn't be nearer the real one than the gap without.", "r²SCAN+U can choose the wrong magnetic order, or give one to a crystal that really has none."], "caution": "The crystal's structure or ground state is in some doubt; see the notes after the results.", "structure": {"cell": {"a": 6.961, "b": 9.212, "c": 7.178, "beta": 90.69}, "sites": [["Tl", "1a", 0, 0, 0], ["Pb", "2l", 0.5, 0.2461, 0.5], ["Np", "1b", 0, 0.5, 0], ["Br", "2m", 0.264, 0, 0.6287], ["Br", "2n", 0.2416, 0.5, 0.6666], ["Br", "4o", 0.2521, 0.2767, 0.1497]], "relaxed_in": "r²SCAN+U (U = 1 eV on Np)", "starting_structure": "a calculated one from the Alexandria database"}, "values": {"sites": {"Tl": {"Vzz_1e21_V_per_m2": 3.78, "asymmetry": 0.75}, "Pb": {"Vzz_1e21_V_per_m2": -8.49, "asymmetry": 0.49}, "Np": {"Vzz_1e21_V_per_m2": null}, "Br1": {"Vzz_1e21_V_per_m2": -16.3, "asymmetry": 0.45, "Vzz_axis": "at 86° to its shortest bond (to Pb)", "isotope": "79Br", "quadrupole_coupling_size_MHz": 122, "highest_NQR_line_MHz": 63.0}, "Br2": {"Vzz_1e21_V_per_m2": -14.2, "asymmetry": 0.56, "Vzz_axis": "at 80° to its shortest bond (to Np)", "isotope": "79Br", "quadrupole_coupling_size_MHz": 106, "highest_NQR_line_MHz": 55.6}, "Br3": {"Vzz_1e21_V_per_m2": 13.7, "asymmetry": 0.7, "Vzz_axis": "at 31° to its shortest bond (to Np)", "isotope": "79Br", "quadrupole_coupling_size_MHz": 102, "highest_NQR_line_MHz": 55.1}}}, "ground_state": {"method": "r²SCAN+U", "program": "dft", "energy_above_hull_meV_per_atom": 47, "magnetic_order": "ferromagnetic", "kind_of_order_is_decided_in_this_method": false}, "notes_on_the_results": {"notes": ["In 10²¹ V/m², Vzz comes out as −10.2 (asymmetry 0.71) at Np. That isn't given as a value, since the f shell may be partly filled, and this calculation can't be relied on for which of its orbitals are filled.", "By Löwdin's projections, Br1's p orbital along the axis of Vzz holds 1.92 electrons, and the two across it 1.73 each on average; Br2's p orbital along the axis of Vzz holds 1.90 electrons, and the two across it 1.76 each on average; Br3's p orbital along the axis of Vzz holds 1.70 electrons, and the two across it 1.84 each on average. These counts move charge from anions to cations, so they compare only between sites with like neighbours, and to about 0.03 electron. In our tests an imbalance of under 0.2 electron followed the gradient poorly.", "The remaining notes are on the crystal's structure and ground state.", "The magnetic order is undecided, since the lowest states are too close to rank with confidence.", "The electrons with a U may settle in several states, and this is the lowest that a search found in this cell."]}, "run_times": {"this_property": ["r²SCAN+U single point with electric field gradients (12 atoms, 96 k-points, spin-polarised): 1.8 min on 16 vCPUs (Intel Xeon).", "r²SCAN+U single point (12 atoms, 96 k-points, spin-polarised): 2.0 min on 16 vCPUs (Intel Xeon).", "Together these used 62 vCPU-minutes."]}}